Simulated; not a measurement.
{"formula": "Lu(IO3)F2", "space_group": "C2", "property": "refractive index and optical absorption", "method": {"name": "r²SCAN by independent particles, moved to HSE06's gap, without excitons, local fields, phonons or spin–orbit coupling", "program": "dft", "known_error": "In our tests on 54 crystals with direct gaps over 1.2 eV, it missed the refractive index measured below the gap by 3% on average, while Abbe numbers were about a quarter too high, and absorption near the edge was often only half the measured."}, "notes": ["Local fields, which are strong in a molecule or a molecular ion, would lower the index most along its bonds, and can halve the birefringence. If p, d or f levels of I form a band edge, spin–orbit coupling mixes them, which can brighten a weak or forbidden transition, though not one that parity forbids, and can shrink the spread between polarisations.", "r²SCAN puts lutetium's filled 4f level too high, so it may form the valence top here or mix into it, where a real crystal's doesn't.", "Coordinates of k are in the reciprocal axes of the conventional cell.", "The remaining notes are on the crystal's structure and ground state.", "The gap in r²SCAN is typically 20 to 30% too narrow, by our tests.", "With spin–orbit coupling a gap in r²SCAN is usually too narrow, so it needn't be nearer the real one than the gap without."], "caution": "Some of these results are doubtful; see the notes after them.", "structure": {"cell": {"a": 12.259, "b": 5.258, "c": 5.794, "beta": 101.26}, "sites": [["Lu", "4c", 0.1128, 0, 0.3415], ["I", "4c", 0.1325, 0.462, 0.8621], ["O", "4c", 0.0821, 0.1832, 0.6838], ["O", "4c", 0.1043, 0.3691, 0.1456], ["O", "4c", 0.2208, 0.8762, 0.0862], ["F", "2a", 0, 0.868, 0], ["F", "2b", 0, 0.7564, 0.5], ["F", "4c", 0.22, 0.6936, 0.5346]], "relaxed_in": "r²SCAN", "starting_structure": "a guess, made by putting other elements into another crystal's structure, and relaxing or resizing it with learned potentials"}, "values": {"refractive_index_at_long_wavelengths": 1.9, "electronic_permittivity": 3.61, "refractive_index_at_589_nm": 1.93, "refractive_index_at_589_nm_by_polarisation": {"along b": 1.86, "at 47° from c": 1.94, "at 36° from a": 1.99}, "birefringence_at_long_wavelengths": 0.122, "birefringence_at_589_nm": 0.131, "abbe_number": 38, "onset_of_direct_absorption_at_1_per_μm_eV": 5.42, "onset_above_band_gap_eV": 0.05, "onset_of_direct_absorption_at_10_per_μm_eV": 5.79, "direct_absorption_at_589_nm_per_μm": 0, "efficiency_of_an_ideal_solar_cell_0.5_μm_thick_by_direct_absorption_percent": 0.0}, "ground_state": {"method": "r²SCAN", "program": "dft", "energy_above_hull_meV_per_atom": 3, "magnetic_order": "none"}, "notes_on_the_results": {"notes": ["Every transition is moved up by 1.00 eV, which makes the least direct gap 5.42 eV, as in HSE06. The band gap in HSE06 is 5.37 eV, and without phonons nothing is absorbed between the two.", "The transition across r²SCAN's least direct gap, at the zone-boundary point k = (1, 0, −0.5), is weak: its Kane energy 2|p|²/m is 0.82 eV, as a mean over polarisations. The first transition at that point whose mean Kane energy is 1 eV or more lies 0.64 eV higher.", "Some polarisation reaches 1 per μm at 5.42 eV, and at 5.75 eV all of them do, a spread of 0.33 eV. The first polarisation lies at 42° from a and the last along b, 90° apart.", "Up to 12 eV, the mean ε₂, smoothed by 0.1 eV, has peaks of 4.5 at 7.7 eV, 4.2 at 8.2 eV and 3.2 at 10.6 eV.", "Spin–orbit coupling, which is left out, narrows the least direct gap by 0.09 eV, and may move the onsets by as much.", "The onsets share the error of HSE06's gap. In our tests on crystals other than halides to which it gave 4 to 6 eV, HSE06 missed 14 measured band gaps by 0.4 eV on average, nearly always too narrow, and 28 edges of absorption by as much, either way."]}, "run_times": {"this_property": ["HSE06 single point with band energies (14 atoms, 36 k-points, bands at 4 k-points): 35 s on 16 vCPUs (Intel Xeon).", "r²SCAN single point with independent-particle optics (14 atoms, 100 k-points, 125 bands, k·p interpolation between the k-points): 1.7 min on 4 vCPUs (Intel Xeon).", "r²SCAN single point with independent-particle optics (14 atoms, 100 k-points, 1 k-point for the optics, 34 empty bands): 50 s on 4 vCPUs (Intel Xeon).", "Together these used 20 vCPU-minutes."]}}